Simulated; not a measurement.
{"formula": "Ni5GeB2", "space_group": "I4/mcm", "property": "Bader charges", "method": {"name": "r²SCAN, with Bader's analysis of the density", "program": "our DFT code", "known_error": "In our tests on over 100 crystals, our DFT code's and VASP's mean charges of an element differed by 0.01 e in the median, and by about 0.3 e at most, in perchlorates, where our DFT code's match a calculation with all the electrons."}, "notes": ["A Bader charge is not an oxidation state: in a salt it's usually smaller, and in an alloy it also counts how the atoms share the space.", "Our own script averages the atoms' charges, and gives any maximum of the density on a bond between two like atoms of a non-metal or metalloid to those atoms.", "Electrons between the atoms, as in an electride, count as an atom's unless the density has a maximum there."], "structure": {"cell": {"a": 5.51, "c": 10.231}, "sites": [["Ni", "4c", 0, 0, 0], ["Ni", "16l", 0.1707, 0.6707, 0.1316], ["Ge", "4a", 0, 0, 0.25], ["B", "8h", 0.3778, 0.8778, 0]], "relaxed_in": "r²SCAN", "starting_structure": "a calculated one from the Alexandria database"}, "values": {"mean_charges_e": {"Ni": 0.1, "Ge": 0.0, "B": -0.24}, "mean_basin_volumes_Å3": {"Ni": 10.1, "Ge": 12.9, "B": 7.2}}, "ground_state": {"method": "r²SCAN", "program": "our DFT code", "energy_above_hull_meV_per_atom": 50, "magnetic_order": "none"}, "run_times": {"this_property": ["Our DFT code, r²SCAN single point with Bader charges (16 atoms, 600 k-points): 95 s on 4 vCPUs (Intel Xeon)."]}}